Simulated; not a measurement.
{"formula": "GaSi64", "space_group": "P-43m", "property": "surface energy and work function", "of": {"face": "(1 1 1)", "terminations": ["16 Si, with 15 Si at 0.78 Å beneath it as cut", "Ga, with 16 Si at 0.79 Å beneath it as cut"]}, "method": {"name": "r²SCAN on a slab", "program": "dft", "known_error": "In our r²SCAN tests, work functions were 0.2 eV too low on average and up to 0.7 (37 faces of 16 crystals), and five elements' mean surface energies within 21% of measurement; compounds' are untested."}, "notes": ["The surface stress is rough: in our test on one face of a metal, it went from 0.8 to 1.9 N/m with the mesh and the thickness.", "The cut breaks 7.7 Si–Si (2.35 to 2.43 Å) and 1.9 Ga–Si (2.49 to 2.78 Å) bonds per nm², for the two new faces together.", "The slab's two sides differ, so its energy and stress are their means, and any pair of numbers is in the order of the terminations.", "The slab is bare and stoichiometric. A learned potential (PET-OMat) chose its cut and starting positions, from which r²SCAN relaxed it, with its middle held. A reconstruction may have been missed, and no other thickness was tried."], "structure": {"cell": {"a": 10.92}, "sites": [["Ga", "1a", 0, 0, 0], ["Si", "4e", 0.1314, 0.1314, 0.1314], ["Si", "4e", 0.2556, 0.2556, 0.2556], ["Si", "4e", 0.625, 0.625, 0.625], ["Si", "4e", 0.7498, 0.7498, 0.7498], ["Si", "6f", 0.2545, 0, 0], ["Si", "6g", 0.2503, 0.5, 0.5], ["Si", "12h", 0.2504, 0.5, 0], ["Si", "12i", 0.1261, 0.1261, 0.6238], ["Si", "12i", 0.3763, 0.3763, 0.1246]], "relaxed_in": "r²SCAN", "starting_structure": "a calculated one from the Open Quantum Materials Database", "slab": {"atoms": 130, "thickness_A": 12.6, "surface_cell": {"a": 15.44, "b": 15.44, "gamma": 60.0}}}, "values": {"mean_surface_energy_J_per_m2": 1.48, "work_function_eV": [4.79, 4.63], "mean_tensile_surface_stress_averaged_over_directions_N_per_m": 0.4, "outer_atoms_move_out_from_slab_middle_A": [{"Si": {"least": -0.52, "greatest": 0.38}}, {"Ga": 0.64}]}, "ground_state": {"method": "r²SCAN", "program": "dft", "energy_above_hull_meV_per_atom": 48, "magnetic_order": "none"}, "notes_on_the_results": {"notes": ["Another cut of this face gives 1.46 J/m², as the mean of its two sides.", "The remaining notes are on the crystal's structure and ground state.", "The ground state's Fermi level lies about 0.2 eV above a gap of about 0.7 eV, with 1 electron between them for every 65 atoms."]}, "run_times": {"this_property": ["The learned potential PET-OMat, first guess at the structure, which DFT may not use (65 atoms): 7 s on 4 vCPUs (Intel Xeon).", "The learned potential PET-OMat, screening and relaxations of candidate slabs, 6 runs: from 9 s (at most 112 atoms) to 6.9 min (at most 200 atoms, 6 faces) on 16 vCPUs, summing to 13 min.", "r²SCAN relaxation in a fixed cell, 6 runs (cell with vacuum): from 82 s (130 atoms, 9 k-points, 8 steps) to 5.2 min (130 atoms, 12 k-points, 8 steps) on 16 vCPUs, summing to 18 min.", "r²SCAN single point, 5 runs (cell with vacuum): from 61 s (65 atoms, 25 k-points) to 4.0 min (130 atoms, 20 k-points) on 16 vCPUs (Intel Xeon), summing to 9.5 min.", "r²SCAN single point, 4 runs: from 5 s (65 atoms, 150 k-points) to 7 s (65 atoms, 180 k-points) on one H100 GPU, summing to 24 s.", "Together these used 11 vCPU-hours and 24 s of an H100.", "These runs were for 6 cuts of its faces together."]}}